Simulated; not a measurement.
{"formula": "CdZn3S4", "space_group": "P-43m", "property": "point defect", "of": {"defect": "Al on Zn's site"}, "method": {"name": "DD-RSH-CAM supercell at one k-point, with the atoms held where r²SCAN left them after a search in PBEsol, and corrected for its size", "program": "VASP 6.6.1, with our DFT code for the band gap and the permittivities, and pydefect 0.10.1 for the correction", "known_error": "Seventeen donors' levels were 0.19 eV from measured ones on average, but the six deeper than 0.1 eV were 0.4 off and the worst 1.7."}, "notes": ["Charges from +1 to −1 were calculated, in a supercell of 48 atoms whose images lie 9.5 Å apart. There, at one mean-value k-point, away from Γ, VASP relaxed eleven defect structures with PBEsol, and then, with r²SCAN, the best at each charge that the defect held. A relaxation stops, often at its first step in the second functional, once it is predicted to gain under 4 meV more in the first or 8 meV in the second, and that gain is counted. One that runs out of steps may have up to 50 meV left. The size correction (after Kumagai and Oba) uses a static permittivity of 8.8.", "Only the nearest neighbours are listed, so longer bonds may be left out.", "A shallow level's depth isn't the hybrid's own, since the model takes its mass and permittivity from the study in r²SCAN.", "The remaining notes are on the crystal's structure and ground state.", "The gap in r²SCAN is typically 20 to 30% too narrow, by our tests."], "values": {"host_band_gap_eV": 3.6, "stable_charges": [1, 0], "transition_levels": [{"charges": "+1/0", "above_valence_band_eV": 3.57, "below_conduction_band_eV": 0.03, "kind": "shallow donor"}]}, "structure": {"cell": {"a": 5.511}, "sites": [["Cd", "1a", 0, 0, 0], ["Zn", "3c", 0, 0.5, 0.5], ["S", "4e", 0.2625, 0.2625, 0.2625]], "relaxed_in": "r²SCAN", "starting_structure": "a calculated one from the Materials Project"}, "ground_state": {"method": "r²SCAN", "program": "our DFT code", "energy_above_hull_meV_per_atom": 18, "magnetic_order": "none"}, "notes_on_the_results": {"notes": ["VASP then ran DD-RSH-CAM on three of the defect's structures and on the perfect cell, with the atoms held. Those are the states that were stable in r²SCAN or might become so, and the hybrid hasn't tested any other charge. The valence-band top is the perfect cell's highest level, moved by r²SCAN's step from its k-point to the true top, and the gap of 3.6 eV is DD-RSH-CAM's by our DFT code. DD-RSH-CAM's share of exact exchange falls from 100% at short range to 18% at long range, which is the inverse of the crystal's electronic permittivity, and is half way between at 0.4 Å.", "As the Fermi level rises through the gap, the defect's charge goes from +1 to 0. (+1/0) is shallow: no deeper state of its electron was found, and a hydrogen-like model with a calculated band mass of 0.19 free-electron masses binds it by roughly 0.034 eV. No negative state was found to be stable in the gap (though the crossing (+1/−1) lies only 0.46 eV inside the conduction band).", "Counting from the valence-band top, the study from r²SCAN's energies, in HSE06's gap of 2.9 eV, has (+1/0) shallow, about 0.034 eV from the conduction-band bottom by a hydrogen-like model.", "At a charge of +1, it has 4 S at 2.28 Å, where Zn had 4 S at 2.35 Å."]}, "run_times": {"this_property": ["Our DFT code, r²SCAN DFPT permittivity and Born charges with their ground state (8 atoms, 5×5×5 k-mesh, further k-points of its own for the field's response): 21 s on 4 vCPUs (AMD EPYC).", "Our DFT code, RPA@r²SCAN dielectric matrix at one q-point with its ground state (8 atoms, 4 k-points, 698 empty bands, 150 eV screening cutoff): 5 s on 16 vCPUs (AMD EPYC).", "Our DFT code, DD-RSH-CAM single point (8 atoms, 54 k-points): 13 s on 16 vCPUs (AMD EPYC).", "Our DFT code, DD-RSH-CAM's screened stand-in single point with band energies (8 atoms, 54 k-points, bands at 1 k-point): 24 s on 16 vCPUs (Intel Xeon).", "Our DFT code, r²SCAN single point (8 atoms, 54 k-points): 9 s on 4 vCPUs (Intel Xeon).", "Our DFT code, HSE06 single point with band energies (8 atoms, 54 k-points, bands at 1 k-point): 18 s on 16 vCPUs (AMD EPYC).", "Our DFT code, r²SCAN single point with band energies (8 atoms, 108 k-points, bands at 4 k-points): 9 s on 4 vCPUs (AMD EPYC).", "Our DFT code, r²SCAN DFPT Γ-point phonons, permittivity and Born charges with their ground state (8 atoms, 5×5×5 k-mesh, further k-points of its own for the field's response): 16 s on 16 vCPUs (AMD EPYC).", "pydefect, finite-size charge corrections, 14 runs: 1 to 3 s each on 4 vCPUs (AMD EPYC), summing to 29 s.", "Its runs, timed or not, include those on the perfect crystal, and the semilocal search for the defect's structures."]}}